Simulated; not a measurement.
{"formula": "KNa2CeCl8", "space_group": "P2/m", "property": "magnetic ground state among collinear orders", "method": {"name": "r²SCAN+rVV10", "program": "dft", "known_error": "On insulators without a U in our tests, it told rightly whether a magnet has a net moment or is an antiferromagnet in 124 of 135, missed measured ordered moments by 0.4 μB on average, and gave an order to 9 of 22 that really have none. Its competing phases and elements may have used any of our builds. Put on one zero, their energies agreed within 0.13 meV per atom in nine of ten, but about one magnetic run in fifty ended in another state."}, "notes": ["The moments are spins alone, and a site's is that within a sphere whose radius is about 0.4 of its atom's shortest bond.", "A label such as Cl1 counts that element's sites, in the structure's order."], "caution": "Some of these results are doubtful; see the notes after them.", "structure": {"cell": {"a": 5.731, "b": 9.052, "c": 6.596, "beta": 91.07}, "sites": [["K", "1a", 0, 0, 0], ["Na", "2l", 0.5, 0.2636, 0.5], ["Ce", "1b", 0, 0.5, 0], ["Cl", "2m", 0.2339, 0, 0.472], ["Cl", "2n", 0.2498, 0.5, 0.3374], ["Cl", "4o", 0.2496, 0.2846, 0.8504]], "relaxed_in": "r²SCAN+rVV10", "starting_structure": "a calculated one from the Alexandria database"}, "values": {"magnetic_order": "antiferromagnetic", "kind_of_order_is_decided_in_this_method": true, "net_moment_μB_per_formula_unit": 0.0, "site_moments_μB": {"Cl1": [0.25, -0.25]}, "list_of_orders": [{"order": "the ground state's order (spins opposed in all of the Cl1–Cl1 pairs at 2.89 Å)", "energy_meV_per_magnetic_atom": -21}, {"order": "no moments", "energy_meV_per_magnetic_atom": 0}]}, "ground_state": {"method": "r²SCAN+rVV10", "program": "dft", "energy_above_hull_meV_per_atom": 80}, "notes_on_the_results": {"notes": ["By their coarse meshes of k-points, the list's energies can be several meV off.", "Spins are parallel out to 2.71 Å, and opposed in all of the Cl1–Cl1 pairs at 3.07 Å. The spins form (100) layers 2.7 to 3.0 Å apart, two up and two down.", "This is the lowest state found from six collinear starts. The list's distances and energies, per magnetic atom, are from rougher runs with fewer k-points, on the structure relaxed from parallel spins. With the two compared states relaxed and with the full k-points, this state lies 4.3 meV per magnetic atom below the state without moments. In the list, the state at 0 is a metal. The atoms that count as magnetic here are 1/4 of the Cl.", "Where a spin is spread over several atoms, as here, the gap in r²SCAN+rVV10 was typically about half of HSE06's in our tests."]}}